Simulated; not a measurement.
{"material": "amorphous SiO₂/largely crystalline HfO₂ with an oxide layer of In", "family": "dipole layers between amorphous silica and largely crystalline hafnia", "design": {"dopant": "In", "codopant": null, "share": 50}, "added_cations_1e14_per_cm2": {"In": 7.26}, "method": "Learned potentials made this structure. NEP89 quenched the two films, and PET-MAD relaxed them, and then, with every mass set to 25 u, melted the middle of the stack at 5000 K, held it at 3200 K for 4.5 ps, cooled it to 1400 K in 9 ps and then to 100 K, and relaxed it. r²SCAN at 500 eV (PAW, Γ point, dipole correction) then relaxed it for up to 12 steps, towards 0.12 eV/Å. Atoms tagged 0 stayed where the potentials put them, and those tagged 2 moved as one body. The undoped stacks' and crystalline oxides' values were calculated beforehand in the DFT code, with the same PAW files. A threshold shift is the vacuum step of a blank, which is the same stack with a layer of HfO₂, less this stack's.", "check_against_measurements": "This method missed its check: for six elements, differences between mean shifts were 0.32 V off, where 0.25 was allowed and predicting no change gives 0.44. That supports a large change's direction, and not its size. The other quantities are unchecked. No measured shift was compared for In.", "limits": "There is no silicon channel, gate metal or fixed charge, and the layer was put at the interface by hand. The potentials have no explicit long-range electrostatics. PET-MAD's energies favour large dipoles more than r²SCAN's do, so it probably exaggerates differences between layers. The slab's free faces can set its gap. The melt's height is fixed by an assumed volume for each oxide, which the added thickness mostly repeats.", "note": "This is one small glass. Its step scatters from glass to glass by 0.6 to 1.2 V, depending on the layer, so only the mean of many is a prediction. A state's shares are as the DFT code divides it among the atoms, and another division would give other shares.", "zero_of_the_shifts": "The blank only adds HfO₂ to HfO₂, which should shift nothing, yet its vacuum step lies 0.26 ± 0.05 V from that of the stack with no layer, for an unknown cause. So the zero of these shifts is unsure by about that much, and those from the blank were mostly more negative than the measured ones. This layer's mean shift is negative from the blank and positive from the stack with no layer, so the calculation doesn't show which way it moves a threshold.", "threshold_shift_of_all_cells_V": {"mean": -0.026, "standard_error": 0.066, "cells": 124, "mean_from_the_stack_with_no_layer": 0.25}, "r2SCAN": {"vacuum_step_hafnia_less_silica_eV": -2.323, "slab_gap_eV": 2.792, "highest_filled_state_shares": {"Si": 0.03, "O": 0.95, "Hf": 0.0, "In": 0.01}, "lowest_empty_state_shares": {"Si": 0.03, "O": 0.56, "Hf": 0.08, "In": 0.34}, "threshold_shift_V": 0.722, "largest_force_left_eV_per_angstrom": 0.177, "dopants": {"In": {"effective_coordination_number": 4.46, "oxygen_bond_angstrom": 2.1, "share_of_its_oxygens_on_Si": 0.39, "share_of_its_oxygens_on_Hf": 0.61}}, "Si_O_Si_bridges": 41, "oxygens_on_one_Si": 14, "O_O_bonds": 0}, "structure_from_the_learned_potentials": {"cell_angstrom": [10.5, 10.5, 29.0], "elements": "Si Si Si Si O Si O O O O O O O O Si O Si O O O O Si Si O Si O Si Si O Si O Si O O Si O O Si Si O Si O O O Si O Si O O O O O O O O Si O O O Si O O O O O O Si O O O Si O O O O Hf Hf Hf O O Hf O Hf O Hf O O Hf O O Hf Hf O O Hf Hf O O Hf Hf O O O O Hf O O Hf O Hf O O Hf O O O O O O O Hf O O O O Hf Hf O O O O O Hf Hf O O O O O O O O Hf Hf O O O In O O In O O In In O In In O In O O O In", "tags": "10110101010010101001100110010000001010010001110011011111001011010101111012222222211112211112212111111122111221212121221211121121221112221212222211111111111111111111", "positions_angstrom": [[5.142, 10.137, 11.899], [0.029, 0.477, 6.256], [3.752, 2.173, 11.726], [1.335, 1.229, 9.911], [0.359, 4.674, 5.616], [9.386, 2.657, 10.978], [9.82, 3.483, 7.638], [8.894, 1.273, 11.668], [0.684, 6.24, 7.826], [6.651, 0.029, 11.53], [0.181, 1.954, 5.604], [3.672, 9.9, 7.908], [9.664, 7.606, 10.157], [10.15, 7.222, 5.627], [4.448, 3.956, 9.545], [7.643, 7.976, 5.705], [10.209, 6.297, 9.216], [6.54, 6.491, 7.503], [8.519, 3.264, 5.336], [4.32, 9.966, 10.506], [2.474, 9.645, 18.793], [5.299, 6.483, 8.515], [2.772, 0.63, 7.306], [3.453, 4.794, 15.011], [8.197, 10.396, 11.234], [7.267, 3.893, 7.558], [9.726, 9.904, 8.776], [3.718, 4.926, 13.366], [4.418, 3.445, 8.007], [9.18, 8.419, 6.132], [9.658, 9.838, 5.456], [4.358, 3.107, 6.437], [4.987, 6.878, 5.425], [2.139, 1.494, 8.534], [1.174, 6.674, 13.7], [1.559, 10.446, 6.464], [3.477, 3.42, 12.784], [0.732, 6.16, 6.196], [6.57, 6.749, 5.915], [5.183, 7.965, 9.142], [3.713, 6.039, 6.087], [9.44, 8.628, 7.751], [3.912, 6.239, 7.691], [4.784, 2.715, 10.564], [3.904, 8.985, 9.292], [5.106, 5.639, 13.06], [8.556, 4.02, 8.513], [9.779, 0.637, 7.7], [4.481, 0.982, 12.576], [0.309, 7.41, 12.536], [2.232, 6.563, 5.694], [0.22, 2.35, 10.133], [5.466, 5.269, 9.585], [8.229, 6.653, 12.505], [8.31, 3.189, 9.867], [9.385, 7.665, 11.78], [7.074, 5.351, 5.265], [8.817, 5.601, 8.836], [9.639, 3.716, 12.119], [9.993, 3.36, 6.027], [0.524, 5.534, 10.341], [2.393, 1.48, 11.134], [3.708, 4.437, 5.739], [0.561, 10.249, 9.725], [3.584, 1.677, 6.348], [2.434, 5.919, 12.84], [7.146, 3.866, 5.933], [3.05, 4.474, 10.091], [2.634, 8.095, 9.734], [8.402, 10.092, 9.664], [8.308, 9.98, 15.354], [5.812, 2.971, 5.703], [0.2, 5.592, 14.428], [0.721, 6.645, 23.682], [7.725, 6.645, 23.675], [4.224, 0.026, 22.205], [5.974, 2.691, 23.305], [7.724, 0.028, 22.206], [5.974, 4.161, 21.912], [9.476, 6.69, 21.72], [9.473, 2.69, 23.312], [4.28, 7.951, 20.04], [2.432, 1.107, 19.475], [1.806, 7.685, 14.764], [0.219, 1.084, 16.536], [5.975, 6.689, 21.72], [9.475, 4.161, 21.921], [5.756, 6.51, 19.619], [1.154, 2.8, 19.734], [9.574, 4.099, 18.553], [7.492, 7.694, 16.851], [7.724, 5.276, 22.202], [7.72, 3.838, 23.732], [0.955, 5.507, 20.088], [0.724, 5.278, 22.208], [4.384, 9.183, 18.471], [5.97, 7.932, 18.151], [7.649, 5.648, 19.999], [2.705, 3.132, 16.208], [5.882, 1.372, 16.177], [2.825, 4.595, 17.541], [2.111, 1.486, 17.399], [2.471, 1.442, 21.723], [2.473, 9.414, 21.921], [9.652, 6.329, 19.209], [0.409, 6.353, 17.488], [0.234, 8.108, 19.573], [0.722, 0.028, 22.208], [5.976, 1.438, 21.722], [6.186, 1.415, 19.516], [2.47, 6.692, 21.724], [9.511, 1.334, 18.05], [4.224, 5.277, 22.204], [5.657, 5.3, 17.984], [4.226, 6.643, 23.678], [9.679, 0.278, 15.05], [9.473, 9.413, 21.916], [4.225, 3.836, 23.731], [4.4, 0.215, 20.058], [5.975, 9.41, 21.916], [9.482, 9.682, 18.865], [7.741, 0.15, 19.927], [8.46, 7.978, 18.823], [0.723, 1.396, 23.683], [8.071, 8.419, 14.917], [9.648, 2.36, 19.774], [2.474, 2.69, 23.308], [7.627, 2.814, 19.92], [7.722, 9.087, 23.733], [0.721, 9.088, 23.733], [4.224, 2.085, 15.541], [6.531, 2.48, 17.651], [2.583, 4.243, 19.49], [2.473, 7.94, 23.309], [4.224, 9.085, 23.732], [0.724, 3.838, 23.735], [4.143, 5.354, 20.149], [7.724, 1.395, 23.682], [0.434, 0.345, 20.056], [4.223, 1.394, 23.677], [2.474, 4.163, 21.919], [9.473, 1.441, 21.726], [5.974, 7.939, 23.305], [9.473, 7.939, 23.306], [5.454, 0.221, 17.714], [8.397, 4.091, 15.338], [8.176, 9.7, 17.009], [4.39, 6.047, 16.478], [5.155, 8.838, 12.849], [7.048, 0.412, 14.938], [8.878, 4.838, 13.519], [3.388, 7.708, 17.289], [0.759, 2.97, 15.787], [2.37, 6.28, 10.536], [10.058, 4.782, 16.364], [3.808, 2.624, 19.385], [2.174, 7.877, 20.034], [7.459, 4.239, 18.198], [6.012, 6.978, 15.559], [6.328, 7.328, 13.49], [8.817, 9.148, 12.087], [8.396, 5.993, 17.317], [0.331, 9.662, 17.245], [1.398, 7.979, 16.719]]}, "structure_after_r2SCAN": {"cell_angstrom": [10.5, 10.5, 29.0], "elements": "Si Si Si Si O Si O O O O O O O O Si O Si O O O O Si Si O Si O Si Si O Si O Si O O Si O O Si Si O Si O O O Si O Si O O O O O O O O Si O O O Si O O O O O O Si O O O Si O O O O Hf Hf Hf O O Hf O Hf O Hf O O Hf O O Hf Hf O O Hf Hf O O Hf Hf O O O O Hf O O Hf O Hf O O Hf O O O O O O O Hf O O O O Hf Hf O O O O O Hf Hf O O O O O O O O Hf Hf O O O In O O In O O In In O In In O In O O O In", "tags": "10110101010010101001100110010000001010010001110011011111001011010101111012222222211112211112212111111122111221212121221211121121221112221212222211111111111111111111", "positions_angstrom": [[5.091, 10.156, 11.837], [0.029, 0.477, 6.256], [3.73, 2.175, 11.685], [1.314, 1.231, 9.899], [0.359, 4.674, 5.616], [9.37, 2.641, 10.982], [9.82, 3.483, 7.638], [8.845, 1.251, 11.63], [0.684, 6.24, 7.826], [6.562, 0.071, 11.372], [0.181, 1.954, 5.604], [3.672, 9.9, 7.908], [9.691, 7.661, 10.06], [10.15, 7.222, 5.627], [4.466, 3.94, 9.533], [7.643, 7.976, 5.705], [10.199, 6.307, 9.188], [6.54, 6.491, 7.503], [8.519, 3.264, 5.336], [4.207, 9.951, 10.499], [2.811, 9.641, 18.287], [5.299, 6.483, 8.515], [2.772, 0.63, 7.306], [3.687, 4.988, 14.734], [8.117, 10.414, 11.151], [7.267, 3.893, 7.558], [9.726, 9.904, 8.776], [3.792, 5.012, 13.081], [4.418, 3.445, 8.007], [9.18, 8.419, 6.132], [9.658, 9.838, 5.456], [4.358, 3.107, 6.437], [4.987, 6.878, 5.425], [2.139, 1.494, 8.534], [1.332, 6.848, 13.462], [1.559, 10.446, 6.464], [3.457, 3.446, 12.726], [0.732, 6.16, 6.196], [6.57, 6.749, 5.915], [5.156, 7.952, 9.177], [3.713, 6.039, 6.087], [9.44, 8.628, 7.751], [3.912, 6.239, 7.691], [4.791, 2.693, 10.546], [3.867, 8.977, 9.262], [5.191, 5.64, 12.649], [8.556, 4.02, 8.513], [9.779, 0.637, 7.7], [4.44, 0.982, 12.551], [0.39, 7.595, 12.378], [2.232, 6.563, 5.694], [0.188, 2.339, 10.116], [5.464, 5.263, 9.577], [8.348, 6.62, 12.366], [8.308, 3.226, 9.89], [9.435, 7.721, 11.674], [7.074, 5.351, 5.265], [8.817, 5.601, 8.836], [9.664, 3.617, 12.19], [9.993, 3.36, 6.027], [0.487, 5.539, 10.336], [2.359, 1.494, 11.131], [3.708, 4.437, 5.739], [0.546, 10.249, 9.738], [3.584, 1.677, 6.348], [2.522, 6.017, 12.586], [7.146, 3.866, 5.933], [3.057, 4.429, 10.09], [2.568, 8.1, 9.612], [8.365, 10.115, 9.595], [8.705, 10.12, 14.97], [5.812, 2.971, 5.703], [0.377, 5.756, 14.211], [1.089, 6.746, 23.274], [8.092, 6.745, 23.267], [4.592, 0.126, 21.797], [6.341, 2.791, 22.897], [8.092, 0.128, 21.798], [6.342, 4.262, 21.504], [9.844, 6.79, 21.312], [9.841, 2.791, 22.904], [4.614, 7.931, 19.627], [2.78, 1.123, 19.031], [2.048, 7.848, 14.457], [0.54, 1.274, 16.157], [6.343, 6.789, 21.311], [9.842, 4.262, 21.513], [6.162, 6.514, 19.195], [1.523, 2.873, 19.316], [9.955, 4.292, 18.209], [7.928, 7.864, 16.459], [8.092, 5.376, 21.794], [8.088, 3.939, 23.324], [1.367, 5.645, 19.688], [1.092, 5.378, 21.8], [4.766, 9.202, 18.109], [6.343, 7.953, 17.74], [8.047, 5.802, 19.63], [3.115, 3.212, 15.82], [6.288, 1.326, 15.788], [3.179, 4.618, 17.195], [2.473, 1.552, 16.975], [2.838, 1.542, 21.314], [2.84, 9.514, 21.513], [9.976, 6.507, 18.867], [0.897, 6.582, 17.231], [0.557, 8.274, 19.279], [1.09, 0.129, 21.8], [6.343, 1.539, 21.314], [6.52, 1.566, 19.101], [2.838, 6.793, 21.316], [9.879, 1.53, 17.7], [4.592, 5.377, 21.796], [6.077, 5.293, 17.549], [4.593, 6.743, 23.27], [10.027, 0.498, 14.661], [9.841, 9.513, 21.508], [4.592, 3.936, 23.322], [4.705, 0.241, 19.663], [6.342, 9.511, 21.507], [9.837, 9.862, 18.519], [8.09, 0.283, 19.551], [8.83, 8.16, 18.389], [1.091, 1.496, 23.275], [8.673, 8.52, 14.658], [9.961, 2.56, 19.402], [2.841, 2.79, 22.9], [7.956, 2.963, 19.455], [8.09, 9.187, 23.325], [1.088, 9.188, 23.325], [4.72, 2.27, 15.236], [6.969, 2.465, 17.208], [2.983, 4.259, 19.128], [2.84, 8.041, 22.901], [4.592, 9.186, 23.324], [1.092, 3.939, 23.327], [4.548, 5.374, 19.744], [8.092, 1.496, 23.274], [0.838, 0.433, 19.665], [4.591, 1.494, 23.269], [2.842, 4.263, 21.511], [9.841, 1.542, 21.318], [6.342, 8.039, 22.897], [9.84, 8.04, 22.898], [5.754, 0.282, 17.351], [8.812, 4.068, 15.357], [8.421, 9.979, 16.63], [4.813, 6.147, 16.106], [5.184, 8.859, 12.788], [7.395, 0.424, 14.429], [9.05, 4.921, 13.495], [3.822, 7.805, 16.827], [1.145, 3.138, 15.429], [2.357, 6.256, 10.304], [10.642, 4.943, 16.163], [4.208, 2.642, 18.994], [2.494, 7.79, 19.541], [7.922, 4.288, 17.389], [6.498, 6.961, 15.149], [6.403, 7.294, 13.085], [8.699, 9.132, 11.979], [8.87, 6.195, 16.926], [0.594, 9.846, 16.868], [1.816, 8.256, 16.424]]}, "run_times": ["melt and quench of 2 cells with the learned potential PET-MAD, 64 runs (164 atoms): 2,241 to 4,167 s each on 4 vCPUs (AMD EPYC, Intel Xeon).", "r²SCAN relaxation, 127 runs (164 atoms): 98 to 1,196 s each on 16 vCPUs (AMD EPYC, Intel Xeon).", "HSE06 single point, 4 runs (164 atoms): 420 to 508 s each on 16 vCPUs (AMD EPYC)."]}